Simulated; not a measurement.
{"series": "on β-Si₃N₄(0001) with 6.0 NH₂ and 6.0 NH per nm²: first SiHCl₃ binds at N–H and loses Cl as HCl; and in this step the radical NH₂ replaces the grafted group's L, which leaves as a radical", "what_changes": "which ligand L reacts", "about": "These values are gathered from the members' own records, and the series may have further members that aren't given here. A pair of members is compared in the methods that have both. The methods disagree on it if two put it in opposite orders, each by more than any stated margin, and it's otherwise too close to tell if one is within that margin. Signs are counted likewise. A percentage is null where the mean size is within the margin. Agreement between methods doesn't show that they're right.", "quantities": [{"quantity": "the reaction energy, in eV", "methods_and_checks": [{"for": ["Cl"], "about": "Plane-wave PAW DFT on slabs in the DFT code, with no zero-point terms. A learned potential proposed the structures, r²SCAN+rVV10 converged them, and any other method is a single point on those. This sort of step hasn't been checked against measurements. Where 17 of our saddles' energies from the gas were set against experiments, mostly for small molecules on silicon and metals, r²SCAN+rVV10 was off by 0.38 eV on average (70% of their mean size), and too low in 16. On the same structures the error was 0.30 eV (55%) in rev-vdW-DF2, 0.28 eV (51%) in RPBE. RPBE has no dispersion term, so can put a state that dispersion binds, as it does a large adsorbed molecule, far too high. The methods' agreement is therefore also counted without it. A value “on a cluster” is a hybrid's on the slab, corrected to the named method on a cluster that is cut from it, and so isn't independent of that hybrid's."}, {"for": ["H"], "about": "Plane-wave PAW DFT on slabs in the DFT code, with no zero-point terms. A learned potential proposed the structures, r²SCAN+rVV10 converged them, and any other method is a single point on those. This sort of step hasn't been checked against measurements. Where 17 of our saddles' energies from the gas were set against experiments, mostly for small molecules on silicon and metals, r²SCAN+rVV10 was off by 0.38 eV on average (70% of their mean size), and too low in 16. On the same structures the error was 0.30 eV (55%) in rev-vdW-DF2, 0.28 eV (51%) in RPBE. RPBE has no dispersion term, so can put a state that dispersion binds, as it does a large adsorbed molecule, far too high. The methods' agreement is therefore also counted without it."}], "members": [{"member": "Cl", "note": "Its own record lists a doubt.", "r²SCAN+rVV10": 0.23, "CCSD(T) on a cluster": 0.04, "HSE06-D3(BJ)": 0.16, "rev-vdW-DF2": 0.11, "RPBE": 0.21, "ωB97M-V on a cluster": 0.09}, {"member": "H", "note": "Its own record lists a doubt.", "r²SCAN+rVV10": -0.78, "HSE06-D3(BJ)": -0.87, "rev-vdW-DF2": -0.74, "RPBE": -0.45, "ωB97M-V": -0.88}], "agreement": {"margin": 0.03, "all methods but CCSD(T) on a cluster and RPBE and ωB97M-V on a cluster": {"on_each_member's_sign": {"agree": 2, "disagree": 0}, "on_each_pair's_order": {"agree": 1, "disagree": 0}}, "all methods": {"on_each_member's_sign": {"agree": 2, "disagree": 0}, "on_each_pair's_order": {"agree": 1, "disagree": 0}}, "HSE06-D3(BJ) against r²SCAN+rVV10": {"on_each_member's_sign": {"agree": 2, "disagree": 0}, "on_each_pair's_order": {"agree": 1, "disagree": 0}, "mean_difference": -0.08, "mean_absolute_difference_as_percent_of_the_mean_size": 15.8, "mean_absolute_difference_in_changes_between_members_as_percent_of_their_mean_size": 2.0}, "rev-vdW-DF2 against r²SCAN+rVV10": {"on_each_member's_sign": {"agree": 2, "disagree": 0}, "on_each_pair's_order": {"agree": 1, "disagree": 0}, "mean_difference": -0.04, "mean_absolute_difference_as_percent_of_the_mean_size": 15.8, "mean_absolute_difference_in_changes_between_members_as_percent_of_their_mean_size": 15.8}, "RPBE against r²SCAN+rVV10": {"on_each_member's_sign": {"agree": 2, "disagree": 0}, "on_each_pair's_order": {"agree": 1, "disagree": 0}, "mean_difference": 0.155, "mean_absolute_difference_as_percent_of_the_mean_size": 34.7, "mean_absolute_difference_in_changes_between_members_as_percent_of_their_mean_size": 34.7}}}]}